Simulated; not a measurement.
{"formula": "PrGdCu2O2S2", "space_group": "P4mm", "property": "relaxed structure and formation energy", "method": {"name": "r²SCAN", "program": "our DFT code", "known_error": "On compounds of trivalent lanthanides with 4f in the core in our tests, it missed measured volumes by 1.5% and five formation enthalpies by 0.1 eV per atom on average. Its competing phases and elements may have used any of our builds. Put on one zero, their energies agreed within 0.13 meV per atom in nine of ten, but about one magnetic run in fifty ended in another state."}, "notes": ["A learned potential took the relaxation's first steps, and DFT finished it. No distortion of lower symmetry was looked for, except any that an order of spins or orbitals brings, so the crystal may be unstable against one.", "The hull is built from a list of measured and predicted phases of these elements, in the same method. Most of those were relaxed by a learned potential and then loosely by DFT, which in a few left the potential's cell as it was.", "A label such as S1 counts that element's sites, in the structure's order.", "Our list of phases has no other structure of this formula, so none was compared.", "Pr is calculated as trivalent, with its 4f electrons held in the core, so their moment and levels are left out. Its PAW file is pslibrary's, regenerated with an added f projector that was set by agreement with VASP.", "Holding 4f in the core leaves false steps in formation energy from one lanthanide to the next. In our tests against measurement, and relative to La₂O₃, the sesquioxides in plain r²SCAN are bound too weakly by 0.4 eV for each Pr, 0.25 for Nd and 0.1 for Sm, and too strongly by up to 0.1 for Tb to Er and 0.2 for Tm. Gd's and Lu's, with 4f in the valence, are 0.15 and 0.2 too weak on that scale. The steps are smaller in alloys. The energy above the hull mostly cancels these steps. A frozen 4f shell overstates the lanthanides' contraction. In our r²SCAN tests against measured cells, insulators' volumes were typically 2% too large with Pr or Nd and 1 to 2% too small with Dy to Tm, against 0.5% too large with Y, La or Lu. Pr's filled 4f level can really lie above the anions' bands, and narrow the gap greatly. Pr₂O₃'s measured optical gap is 3.9 eV (quoted by Boust et al., arXiv:2110.00400), while in our test HSE06 gave 5.3 with Pr's 4f shell frozen.", "Its gap is called direct or indirect in the zone of the magnetic cell, which is twice as large as the crystal's primitive cell and folds its bands.", "The gap in r²SCAN is usually too narrow, unless a real 4f level lies inside it.", "r²SCAN can choose the wrong magnetic order, or give one to a crystal that really has none."], "values": {"formation_energy_eV_per_atom": -2.178, "energy_above_hull_meV_per_atom": 15, "band_gap_eV": 2.02, "gap_is_direct": true, "least_direct_gap_eV": 2.02, "density_g_per_cm3": 6.74, "volume_Å3_per_atom": 16.05, "magnetic_order_without_the_4f_moments_of_Pr": "antiferromagnetic", "kind_of_order_is_decided_in_this_method": true, "net_moment_without_the_4f_moments_of_Pr_μB_per_formula_unit": 0.0, "dimensions_of_bonding": 3, "is_polar": true, "nearest_neighbours_Å": {"Gd–O": 2.26, "Pr–O": 2.34, "Cu–S": 2.38}, "neighbours": {"Pr": "4 O at 2.34 Å and 4 S at 3.18 Å", "Gd": "4 O at 2.26 Å and 4 S at 3.20 Å", "Cu": "4 S (2 at 2.38 and 2 at 2.42 Å) and 4 Cu at 2.76 Å [CuS₄ tetrahedron]", "O": "2 Gd at 2.26 Å and 2 Pr at 2.34 Å", "S1": "4 Cu at 2.38 Å and 4 Gd at 3.20 Å", "S2": "4 Cu at 2.42 Å and 4 Pr at 3.18 Å"}, "shortest_distances_of_other_pairs_Å": {"Gd–Cu": 3.56, "Pr–Cu": 3.6, "Pr–Gd": 3.68, "Pr–Pr": 3.9, "Gd–Gd": 3.9}, "lowest_mixture_of_other_formulas": [{"formula": "Cu3S2", "space_group": "P-42_1m", "share_of_atoms": 0.312, "formation_energy_eV_per_atom": -0.267, "structure_is_by_analogy": true}, {"formula": "Gd2O2S", "space_group": "P-3m1", "share_of_atoms": 0.312, "formation_energy_eV_per_atom": -3.422, "structure_is_from": "the Materials Project"}, {"formula": "Pr2O2S", "space_group": "P-3m1", "share_of_atoms": 0.312, "formation_energy_eV_per_atom": -3.328, "structure_is_from": "the Materials Project"}, {"formula": "Cu", "share_of_atoms": 0.062}], "energy_above_that_mixture_meV_per_atom": 15}, "structure": {"cell": {"a": 3.901, "c": 8.434}, "sites": [["Pr", "1a", 0, 0, 0], ["Gd", "1b", 0.5, 0.5, 0.2884], ["Cu", "2c", 0.5, 0, 0.6418], ["O", "2c", 0.5, 0, 0.1539], ["S", "1a", 0, 0, 0.4807], ["S", "1b", 0.5, 0.5, 0.8122]], "relaxed_in": "r²SCAN", "before_relaxation": {"source": "a calculated one from the Open Quantum Materials Database", "space_group": "P4mm", "cell": {"a": 3.902, "c": 8.413}, "sites": [["Pr", "1a", 0, 0, 0], ["Gd", "1b", 0.5, 0.5, 0.2878], ["Cu", "2c", 0.5, 0, 0.645], ["O", "2c", 0.5, 0, 0.1536], ["S", "1a", 0, 0, 0.4801], ["S", "1b", 0.5, 0.5, 0.8145]]}}, "notes_on_the_results": {"notes": ["Through its 4 O and 4 S, Pr shares faces with 4 Pr, edges with 4 Gd and 4 Cu, and corners with 4 Pr and 8 Cu. Through its 4 O and 4 S, Gd shares faces with 4 Gd, edges with 4 Pr and 4 Cu, and corners with 4 Gd and 8 Cu. Through its 4 S, Cu shares edges with 2 Pr, 2 Gd and 4 Cu, and corners with 4 Pr, 4 Gd and 4 Cu (Cu–S–Cu 107 to 110°).", "The formation energy is relative to double hcp Pr, ferromagnetic hcp Gd, fcc Cu, O₂ molecules and orthorhombic S₈."]}, "run_times": {"relaxation_and_ground_state": ["The learned potential PET-OMat, first guess at the structure, which DFT may not use (8 atoms): 9 s on 4 vCPUs (Intel Xeon).", "Our DFT code, r²SCAN single point, 10 runs (spin-polarised): from 15 s (8 atoms, 64 k-points, light settings) to 79 s (16 atoms, 150 k-points) on 4 vCPUs (Intel Xeon), summing to 5.7 min.", "Our DFT code, r²SCAN relaxation (8 atoms, 72 k-points, spin-polarised, 6 steps): 39 s on 4 vCPUs (Intel Xeon).", "Our DFT code, r²SCAN single point with band energies (16 atoms, 150 k-points, bands at 43 k-points, spin-polarised): 26 s on 16 vCPUs (Intel Xeon).", "Our DFT code, r²SCAN single point with band energies (16 atoms, 150 k-points, bands at 3 k-points, spin-polarised): 67 s on 4 vCPUs (Intel Xeon).", "Together these used 37 vCPU-minutes."]}}